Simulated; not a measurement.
{"formula": "Ca4Ta2O9", "space_group": "P-3c1", "property": "vacancy", "of": {"defect": "Ca vacancy", "site": ["Ca", "4d", "1/3", "2/3", 0.0245], "charge": 0}, "method": {"name": "r²SCAN supercell, relaxed in a fixed cell", "program": "dft", "known_error": "In 25 pure metals the vacancy's energy was 0.3 eV from the measured one on average and up to 1.1 eV off, and five vacancies other than O's in compounds with a gap were 0.2 to 1.1 eV too low; no alloy or metallic compound was checked, and of magnetic compounds only two oxides, whose O vacancies were 0.3 and 0.9 eV too high."}, "notes": ["Those differ slightly, which adds to the error of any difference between the runs, and can by itself fail a check.", "It is in a supercell of 120 atoms that repeats every 11.2 Å.", "In the compound the chemical potential of Ca is at most its element's, and wherever it is lower, the vacancy costs less by as much.", "Only the neutral defect was calculated, though in a crystal with a gap a charged one may cost less.", "An element's sites are numbered in the order in which the structure lists them.", "The values leave out spin–orbit coupling.", "The remaining notes are on the crystal's structure and ground state.", "In a wide-gap oxide of Ti, V, Nb, Ta, Mo or W, the gap in r²SCAN is typically 0 to 15% below the measured edge of absorption, by our tests."], "caution": "Some of these results are doubtful; see the notes after them.", "structure": {"cell": {"a": 5.624, "c": 14.736}, "sites": [["Ca", "4d", "1/3", "2/3", 0.0245], ["Ca", "4d", "1/3", "2/3", 0.3051], ["Ta", "4c", 0, 0, 0.1464], ["O", "6f", 0.2617, 0, 0.25], ["O", "12g", 0.0403, 0.3233, 0.911]], "relaxed_in": "r²SCAN", "starting_structure": "a calculated one from the Materials Project"}, "values": {"formation_energy_with_its_atom_put_in_its_element_eV": 9.74, "the_same_with_no_atom_moved_eV": 11.2, "element_as": "fcc Ca (space group Fm-3m)", "change_of_net_moment_muB": null}, "ground_state": {"method": "r²SCAN", "program": "dft", "energy_above_hull_meV_per_atom": 16, "magnetic_order": "none"}, "notes_on_the_results": {"notes": ["Of the sites that DFT relaxed, the cheapest is Ca1.", "Relaxing moves the nearest atoms: 6 O by 0.19 Å outwards on average.", "It has no moment. A state with 1.7 μB lies 0.09 eV lower in this cell. It was set aside, since it lies higher once each has its estimated correction for band filling. That estimate is rough for such a vacancy, so its moment is unsure. The crystal's gap in r²SCAN is 5.09 eV, and the vacancy leaves 2.0 holes in the valence band or near it. Electrons or holes crowd the band of so small a cell, and an estimate of that, 0.25 eV, has been taken off the energy. Even so, the vacancy's energy can lie 0.5 eV from a lone one's.", "Many real oxides, nitrides and halides trap a hole on one or two anions beside a cation's vacancy, and a functional without exact exchange tends to spread it. So such a vacancy's empty levels may lie much deeper in the gap, and nothing here shows that it is a shallow acceptor.", "A learned potential (PET-OMat) gave DFT its first guesses, and found no other low minimum by pushing the atoms around this vacancy. Eight further starting structures for DFT had a new bond between two of the vacancy's anions. Those gave no clearly lower form. Also relaxed: Ca2 from its first guess, 0.06 eV higher, but 0.19 eV lower without our estimates for crowded bands (its largest move is Ca's 0.25 Å and its highest filled level lies about 0.5 eV above the valence band); Ca2 from a starting structure with bonded anions, 0.22 eV higher (its largest move is O's 1.86 Å, its shortest new contact is O–O at 1.48 Å and its highest filled level lies about 0.5 eV above the valence band); Ca1 from a starting structure with bonded anions, 0.38 eV higher (its largest move is O's 0.91 Å and its shortest new contact is O–O at 1.49 Å); Ca2 from a starting structure with bonded anions, 0.63 eV higher; Ca2 from a starting structure with bonded anions, 0.67 eV higher; Ca1 from a starting structure with bonded anions, 1.24 eV higher; Ca2 from a starting structure with bonded anions, 1.61 eV higher; Ca1 from a starting structure with bonded anions, 1.65 eV higher; Ca1 from a starting structure with bonded anions, 2.04 eV higher.", "The remaining notes are on the crystal's structure and ground state.", "The crystal lies 16 meV per atom above another structure of this formula, one from the Materials Project in space group P2_1/c."]}, "run_times": {"this_property": ["The learned potential PET-OMat, relaxations of a supercell with a vacancy (119 atoms, 2 defect positions): 2.0 min on 16 vCPUs (Intel Xeon).", "r²SCAN relaxation in a fixed cell, 13 runs (9 k-points): from 29 s (120 atoms, 5 steps) to 5.6 min (119 atoms, 15 steps) on 16 vCPUs, summing to 28 min.", "r²SCAN single point, 24 runs (119 atoms): from 40 s (18 k-points) to 7.8 min (9 k-points, spin-polarised) on 16 vCPUs, summing to 60 min.", "r²SCAN single point, 2 runs (119 atoms, 9 k-points, spin-polarised): 8.1 to 16 min each on 16 vCPUs (Intel Xeon).", "r²SCAN single point, 3 runs: from 26 s (30 atoms, 72 k-points) to 5.5 min (119 atoms, 9 k-points, spin-polarised) on 4 vCPUs (Intel Xeon), summing to 11 min.", "Together these used 31 vCPU-hours.", "Its runs, timed or not, include those on the perfect crystal, but not any shared ones behind its element's energy."]}}